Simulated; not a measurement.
{"formula": "MnF2", "space_group": "P4_2/mnm", "property": "relaxed structure and ground state", "method": {"name": "r²SCAN+rVV10", "program": "dft", "in_general": "The crystal is relaxed with density functional theory in a plane-wave PAW code, using r²SCAN+rVV10, with spin. That is r²SCAN, a meta-GGA functional, with the nonlocal rVV10 term for dispersion forces. DFT starts from a learned potential's guess (PET-MAD or PET-OMat) where that lies near the starting structure, and from the starting structure too where the guess goes far. A few collinear magnetic orders are tried wherever a moment survives, and the relaxation keeps the starting symmetry unless such an order lowers it. All this is at 0 K, for perfectly ordered crystals, without zero-point energy, spin–orbit coupling or a Hubbard U."}, "structure": {"cell": {"a": 4.844, "c": 3.288}, "sites": [["Mn", "2a", 0, 0, 0], ["F", "4f", 0.3037, 0.3037, 0]], "relaxed_in": "r²SCAN+rVV10", "starting_structure": "a measured one from the Crystallography Open Database", "before_relaxation": {"space_group": "P4_2/mnm", "cell": {"a": 4.874, "c": 3.311}, "sites": [["Mn", "2a", 0, 0, 0], ["F", "4f", 0.3053, 0.3053, 0]]}}, "values": {"volume_Å3_per_atom": 12.86, "density_g_per_cm3": 4.0, "formation_energy_eV_per_atom": -2.907, "cohesive_energy_eV_per_atom": 4.65, "band_gap_eV": 2.88, "least_direct_gap_eV": 2.95, "magnetic_order": "antiferromagnetic", "net_spin_moment_μB_per_formula_unit": 0.0, "largest_atomic_spin_moment_μB": 4.2}, "measured": ["Measured at an unlisted temperature: a = 4.874 Å and c = 3.311 Å (Baur and Khan, Acta Crystallographica B, 1971; COD 9007535). The relaxed volume is 1.9% smaller. In the measured cell, the relaxed fractional coordinates put every atom within 0.02 Å of its measured place."], "notes_on_the_results": {"notes": ["Relaxed MnF₂: space group P4_2/mnm, 6 atoms in the primitive cell, 12.86 Å³ per atom, 4.00 g/cm³", "Neighbours: Mn has 6 F (2 at 2.08 and 4 at 2.12 Å) [MnF₆ octahedron, angles 79 to 101°]. F has 3 Mn (1 at 2.08 and 2 at 2.12 Å). The shortest Mn–Mn distance is 3.29 Å.", "Formation energy: −2.907 eV per atom, from antiferromagnetic δ-Mn (space group Im-3m, lower in r²SCAN+rVV10 than its usual form) and F₂ molecules.", "Cohesive energy: 4.65 eV per atom, from free atoms. The elements' own are Mn 3.46, F 0.89.", "Magnetism: antiferromagnetic, with no net moment. Spins are parallel out to 3.29 Å, and opposed in all of the Mn–Mn pairs at 3.80 Å and in none at 4.84 Å. The spins form alternating (100) layers, 2.4 Å apart. The moments within atomic spheres, whose radii are about 0.4 of each atom's shortest bond and so grow with it, are Mn ±4.20 μB.", "This is the lowest state found from nine collinear starts. On the structure relaxed from parallel spins, rougher runs with fewer k-points give the states these energies in meV per Mn, by the share of Mn–Mn pairs that are opposed: this order (none at 3.31 Å, all at 3.81 Å and none at 4.85 Å), −33; half at 3.31 Å, 3/4 at 3.81 Å and none at 4.85 Å, −25; none at 3.31 Å, half at 3.81 Å and half at 4.85 Å, −17.2; none at 3.31 Å, half at 3.81 Å and all at 4.85 Å, −17.1; all at 3.31 Å, half at 3.81 Å and none at 4.85 Å, −16.8; parallel, 0. With each relaxed and with the full k-points, this state lies 34 meV per Mn below parallel spins. The list leaves out further states, from −16.7 up.", "Band gap (r²SCAN+rVV10): 2.88 eV, indirect, from a point near k = (0.3, 0.3, 0.48) to Γ. The least direct gap is 2.95 eV, at Γ. Here k is in the reciprocal axes of the conventional cell."]}, "run_times": {"this_calculation": ["r²SCAN+rVV10 single point, 13 runs (spin-polarised): from 4 s (6 atoms, 72 k-points, light settings) to 36 s (6 atoms, 504 k-points) on 4 vCPUs (Intel Xeon), summing to 2.9 min.", "r²SCAN+rVV10 relaxation (6 atoms, 175 k-points, spin-polarised, 8 steps): 36 s on 4 vCPUs (Intel Xeon).", "r²SCAN+rVV10 relaxation (6 atoms, 504 k-points, spin-polarised, 5 steps): 19 s on 16 vCPUs (Intel Xeon).", "r²SCAN+rVV10 single point with band energies (6 atoms, 504 k-points, bands at 141 k-points, spin-polarised): 7 s on 16 vCPUs (Intel Xeon).", "r²SCAN+rVV10 single point with band energies, 2 runs (6 atoms, 504 k-points, spin-polarised): 15 s (bands at 37 k-points) and 15 s (bands at 26 k-points) on 4 vCPUs (Intel Xeon).", "Together these used 23 vCPU-minutes."]}}